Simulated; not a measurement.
{"formula": "Hf3TiSb2", "space_group": "Immm", "property": "surface energy and work function", "of": {"face": "(1 0 1)", "termination": "half a plane of Hf, with Sb at 0.52 Å beneath it as cut"}, "method": {"name": "r²SCAN on a slab", "program": "dft", "known_error": "In our r²SCAN tests on four faces of Fe and Ni, work functions were 0.25 to 1.0 eV too low, and Fe's mean surface energy matched measurement; other magnets' are untested."}, "notes": ["The slab was started in the crystal's magnetic order, and no other was tried at the face.", "The surface stress is rough: in our test on one face of a metal, it went from 0.8 to 1.9 N/m with the mesh and the thickness.", "The moments are sizes, for each element's outermost atoms, however deep those lie. Each is within a sphere whose radius is about 0.4 of its atom's shortest bond, so a change in that bond at the face changes the value by that alone.", "The cut leaves half of one plane on each side, and a face that ends in a whole plane can have very different values.", "The cut breaks 18.0 Hf–Sb (2.93 to 2.97 Å), 12.0 Hf–Hf (3.30 to 3.72 Å), 6.0 Hf–Ti (2.88 Å) and 6.0 Ti–Sb (2.87 Å) bonds per nm², for the two new faces together.", "The slab is bare and stoichiometric. A learned potential (PET-OMat) chose its cut and starting positions, from which r²SCAN relaxed it. A reconstruction may have been missed, and no other thickness was tried.", "The values leave out spin–orbit coupling."], "caution": "The crystal's structure or ground state is in some doubt; see the notes after the results.", "structure": {"cell": {"a": 3.912, "b": 4.217, "c": 15.302}, "sites": [["Hf", "2a", 0, 0, 0], ["Hf", "4j", 0.5, 0, 0.1735], ["Ti", "2c", 0.5, 0.5, 0], ["Sb", "4j", 0.5, 0, 0.3628]], "relaxed_in": "r²SCAN", "starting_structure": "a calculated one from the Alexandria database", "slab": {"atoms": 48, "thickness_A": 15.2, "surface_cell": {"a": 8.17, "b": 8.43, "gamma": 75.0}}}, "values": {"surface_energy_J_per_m2": 1.67, "work_function_eV": 4.14, "tensile_surface_stress_averaged_over_directions_N_per_m": 2.2, "outer_atoms_move_out_from_slab_middle_A": {"Hf": -0.43}, "moment_within_spheres_of_topmost_atoms_μB": {"Ti": 1.01}, "their_moment_within_spheres_in_the_crystal_μB": {"Ti": 0.76}}, "ground_state": {"method": "r²SCAN", "program": "dft", "energy_above_hull_meV_per_atom": 4, "magnetic_order": "antiferromagnetic"}, "notes_on_the_results": {"notes": ["Another cut of this face gives 1.67 J/m², as the mean of its two sides.", "Another cut of this face gives 1.65 J/m², as the mean of its two sides.", "The remaining notes are on the crystal's structure and ground state.", "Only some starts reach its moments, and DFT often gives such a metal moments that the real one lacks, so this one's may not be real."]}, "run_times": {"this_property": ["The learned potential PET-OMat, first guess at the structure, which DFT may not use (12 atoms): 14 s on 4 vCPUs (AMD EPYC).", "The learned potential PET-OMat, screening and relaxations of candidate slabs, 3 runs (at most 96 atoms): from 68 s (1 face) to 4.0 min (12 faces) on 16 vCPUs (AMD EPYC), summing to 6.4 min.", "r²SCAN relaxation in a fixed cell, 7 runs (spin-polarised, cell with vacuum): from 3.8 min (24 atoms, 45 k-points, 4 steps) to 35 min (36 atoms, 25 k-points, 10 steps) on 16 vCPUs (Intel Xeon), summing to 2.2 h.", "r²SCAN single point, 11 runs (spin-polarised): from 1.7 min (24 atoms, 91 k-points, cell with vacuum) to 21 min (48 atoms, 49 k-points, cell with vacuum) on 16 vCPUs (Intel Xeon), summing to 1.9 h.", "Together these used 67 vCPU-hours.", "These runs were for 7 cuts of its faces together."]}}